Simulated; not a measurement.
{"formula": "Mg2Pt3Ga", "space_group": "R-3m", "property": "electric field gradients and quadrupole couplings", "method": {"name": "r²SCAN", "program": "dft", "known_error": "These runs use's own PAW data, which differ from the ground state's."}, "notes": ["The gradients are for atoms at rest. Vzz is the tensor's principal value of largest size. A coupling is the size of eQVzz/h, for the isotope's tabulated quadrupole moment Q (Stone, IAEA, INDC(NDS)-0833, 2021).", "Spin–orbit coupling is left out, which can move the gradients at and beside Pt. In our tests it moved some heavy elements' by next to nothing, and Bi's in Bi₂Se₃ by over half.", "We haven't compared a gradient at Pt with measurement, so the known error doesn't cover it."], "caution": "Some of these results are doubtful; see the notes after them.", "values": {"sites": {"Mg": {"Vzz_1e21_V_per_m2": -0.74, "asymmetry": 0.0, "isotope": "25Mg", "quadrupole_coupling_size_MHz": 3.55, "highest_NQR_line_MHz": 1.07}, "Pt": {"Vzz_1e21_V_per_m2": -30.5, "asymmetry": 0.89, "Vzz_axis": "at right angles to c"}, "Ga": {"Vzz_1e21_V_per_m2": -11.2, "asymmetry": 0.0, "isotope": "69Ga", "quadrupole_coupling_size_MHz": 46.2, "highest_NQR_line_MHz": 23.1}}}, "structure": {"cell": {"a": 5.443, "c": 11.642}, "sites": [["Mg", "6c", 0, 0, 0.3747], ["Pt", "9d", 0.5, 0, 0.5], ["Ga", "3a", 0, 0, 0]], "relaxed_in": "r²SCAN", "starting_structure": "a calculated one from the Alexandria database"}, "ground_state": {"method": "r²SCAN", "program": "dft", "energy_above_hull_meV_per_atom": 46, "magnetic_order": "none"}, "notes_on_the_results": {"notes": ["By Löwdin's projections in the DFT code, Pt's d orbitals hold 9.18 electrons, and dxy + dx²−y² − (dxz + dyz)/2 − dz² is +0.14, with z along the axis of Vzz. These counts move charge from anions to cations, so they compare only between sites with like neighbours, and to about 0.03 electron. A positive imbalance makes Vzz more positive, but uneven p orbitals, which aren't counted, often outweigh it.", "The gradient at Pt is what is left of large parts that cancel.", "At Mg and Ga, a coarser mesh of k-points may change the gradient by up to a quarter, or by 0.04 × 10²¹ V/m² where it is small.", "Where the asymmetry is near 1, Vzz's sign and axis say little."]}, "run_times": {"this_property": ["r²SCAN single point with electric field gradients (6 atoms, 17×17×17 k-mesh): 50 s on 4 vCPUs (Intel Xeon).", "r²SCAN single point with electric field gradients on a coarser k-mesh as a check (6 atoms, 13×13×13 k-mesh): 43 s on 4 vCPUs (Intel Xeon).", "r²SCAN single point (6 atoms, 10×10×10 k-mesh): 16 s on 4 vCPUs (AMD EPYC).", "Together these used 7.3 vCPU-minutes."]}}